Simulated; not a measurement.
{"property": "capture of carriers at a defect's level", "host": "4H-SiC", "formula": "SiC", "space_group": "P6_3mc", "defect": "As on a site of Si next to Mg on a site of Si", "symbol": "As_Si–Mg_Si", "level": "(0/-1)", "lies_on": "the quasi-cubic site of Si and the quasi-cubic site of Si", "series": ["Capture at the levels of As_Si–Mg_Si in 4H-SiC", "Capture at the (0/-1) level of As_Si in 4H-SiC, alone and with a neighbouring defect", "Capture at the (0/-1) level of Mg_Si in 4H-SiC, alone and with a neighbouring defect"], "method": "Every value is calculated by DFT, and not measured, in our plane-wave PAW DFT code. Each is under its method's name: the screened hybrid HSE06; DD-r²SCAN, which is r²SCAN with a share of 1/ε∞ = 0.151 of unscreened exact exchange; the middle-range hybrid HISS; or plain r²SCAN, whose gap is too narrow. The cell has 160 sites, on r²SCAN's lattice, with a shifted 2×2×2 k-mesh and smooth cutoffs centred on 390 eV (HSE06, DD-r²SCAN, HISS and r²SCAN). Each charge's start came from a search of many sites, shapes and spins in r²SCAN and HSE06, on an earlier build. HSE06 relaxed those starts. To find two states that a downhill path joins, one charge's structure is then given the other charge and relaxed. Each method relaxed both states at those spins, and followed each along the line through the minima, with closed shells kept unpolarised. Lower electronic states were searched for at both minima's structures, and not at the other points. The points take a looser SCF tolerance than the default, which moved a test's energy by under 0.2 meV. Where the carrier leaves its orbital on the defect, the difference of the two curves is extended as a straight line. Levels have Kumagai and Oba's correction (Phys. Rev. B 89, 195205), and count from that method's own band edges. The ions beyond the cell are added, as a second vibration that a point charge displaces, to the relaxation energies, Huang–Rhys factors, light, barriers and cross-sections. Cross-sections follow Alkauskas, Yan and Van de Walle (Phys. Rev. B 90, 075202), on each method's anharmonic curves. All take HSE06's electron–phonon coupling with the bands within 26 meV of the edge, uncorrected for the cell's charge, and a point charge's Sommerfeld factor at HSE06's harmonic mean mass. That analysis is by our own code. There is no spin–orbit coupling, dispersion term, vibrational entropy or narrowing of the gap by vibrations.", "lab_check": {"result": "This kind missed most of the marks that were set before it was compared with measurements. Only its levels passed. The figures are HSE06's, mostly for Si, Ge and GaN, and no gate oxide or silicon nitride was checked.", "levels": "Passed in HSE06 and DD-r²SCAN, and missed in the other two. 55 of 57 were found, and missed by 0.13 eV on average (10% of the gap), and by up to 0.67. DD-r²SCAN's missed by 0.13, HISS's by 0.18 and r²SCAN's by 0.28. Differences within a host missed by 0.14 eV, which is 90% of their mean size, though those over 0.2 eV had the right sign in 93% of pairs. The only three in oxides (Ga₂O₃ and ZnO) were all about 0.4 eV too shallow (34 to 71% of their depth). HSE06's gaps of GaN and AlN are 8% too narrow, and the other hybrids' 5 to 16% too wide. Oxides' gaps may be further off.", "relaxation_energies": "Missed. 20 were too large by 0.17 eV on average (53% of the measured mean), as an offset and not a factor, and the other hybrids' were larger still. In GaN about 0.07 eV of that comes from how the measured ones are defined. Changes within a host were good to 28%, and those over 0.1 eV had the right sign in 96% of pairs. Ten phonon energies were 37% too low, largely as they leave out the ions beyond the cell.", "light": "Missed. All 16 energies were too low, by 0.45 eV on average (17%; DD-r²SCAN's missed by 12% and HISS's by 11%) and by up to 1.3 in ZnO, though changes over 0.2 eV within a host all had the right sign. Ten widths in GaN were within 11% on average, but their order was unreliable.", "cross_sections": "Missed badly. 30 of 44 got a value. The 16 that release under three times their relaxation energy were off by a median factor of 10, and by up to 10⁵. The other 14 were off by a median factor of about 6,000, and by up to 10¹⁰ or more, nearly all too low, as were all 7 at attractive centres.", "barriers": "Missed. The cross-sections' own had a value for only 11, which missed by 0.02 eV on average, or as much as their size. Of the 16 classical barriers on the curves, 8 were under 0.1 eV, and the rest were 0.12 to 2.3 eV. So a high barrier or a small cross-section here doesn't show that the real capture is slow."}, "known_error": "A random sample, of 69 levels of 25 defects, was repeated in HSE06 in a cell about twice as large, at one k-point. In gaps over 2 eV the levels moved by 0.3% of the gap on average, the relaxation energies by 1.5% of their mean and the barriers by 5% of theirs. In narrower gaps those were 1.3%, 7% and 27%, the last mostly in a few cases. Cross-sections typically moved under twofold, but at worst by over 10⁵ (in Ge). By the later, fuller set of those repeats, about one in nine distances between the minima, and one in seven Huang–Rhys factors, moved by 10% or more. Searching 26 crossings in all coordinates changed their barriers by about 20% of their mean, and lowered 5 by over 0.1 eV. In a small cell, VASP's HSE06 repeated 172 sums of the two relaxation energies to 0.3% of their mean in the wider gaps, and to 0.5% in the narrower. In one more it ended in another electronic state, and was 55% higher. A barrier that rests on an extended curve is rough. Searching 61 defects again, with three times the random moves, found a lower state at 7 of their 183 stable charges (4%).", "definitions": "Q is the mass-weighted distance along the straight line from the higher charge's minimum (x = 0) to the lower's (x = 1). A charge's relaxation energy is its energy at the other's structure above its own minimum. Its phonon energy is from the cell's curvature along Q about that minimum, and its Huang–Rhys factor counts the phonons in its relaxation. A barrier on the curves is the least classical energy at which the two states meet, with the carrier at its band's edge. Tunnelling or a crossing off the line can make a real activation energy far lower, and a repulsive centre's field adds to it. Marcus's is (released − λ)²/4λ, for the mean relaxation energy λ, where the two are within twofold. A capture is inverted if it releases more than the final charge's relaxation energy. Light's energies are vertical ones, between the level and that band's edge. They're given where they lie in the gap and both charges keep the carrier on the defect, and don't show that it glows. A width is at half height, for a Gaussian. It takes one vibration along the line for all those in the cell, and so is narrower than they would give wherever soft and stiff ones both take part. A cross-section is for direct capture by many phonons alone, into one final structure, and is the coefficient over √(3kT/m), with the density-of-states mass. It leaves out capture through excited or hydrogen-like states, other vibrations, Auger capture and light, so a real one can be far larger. The carrier is taken to be in its band, though many oxides trap holes by themselves. A host's atom between the sites, with an empty site beside it, has sometimes just swung aside by about 1 Å, with its bonds whole. A small v is a vacancy.", "band_gap_eV": {"HSE06": 3.14, "DD-r²SCAN": 3.5, "HISS": 3.68, "r²SCAN": 2.61}, "level_above_valence_band_eV": {"HSE06": 0.78, "DD-r²SCAN": 0.94, "HISS": 1.05, "r²SCAN": 0.5}, "distance_between_the_minima_u½Å": {"HSE06": 0.76, "DD-r²SCAN": 0.78, "HISS": 0.84, "r²SCAN": 0.66}, "longest_move_of_an_atom_Å": {"HSE06": 0.07, "DD-r²SCAN": 0.07, "HISS": 0.08, "r²SCAN": 0.06}, "part_of_each_relaxation_energy_from_ions_beyond_the_cell_eV": 0.09, "states": [{"charge": 0, "net_spin_μB": 1, "structure_in_HSE06": "One Mg lies on a 4-fold site of Si, with 4 C at 2.06 to 2.17 Å. One As lies on a 4-fold site of Si, with 4 C at 1.86 to 1.93 Å. Those two atoms are 3.09 Å apart.", "relaxation_energy_eV": {"HSE06": 0.34, "DD-r²SCAN": 0.37, "HISS": 0.46, "r²SCAN": 0.22}, "phonon_energy_meV": {"HSE06": 63, "DD-r²SCAN": 64, "HISS": 67, "r²SCAN": 57}, "Huang_Rhys_factor": {"HSE06": 4.7, "DD-r²SCAN": 5.1, "HISS": 6.3, "r²SCAN": 3.0}}, {"charge": -1, "net_spin_μB": 0, "structure_in_HSE06": "One Mg lies on a 4-fold site of Si, with 4 C at 2.07 to 2.10 Å. One As lies on a 4-fold site of Si, with 4 C at 1.84 to 1.93 Å. Those two atoms are 3.12 Å apart.", "relaxation_energy_eV": {"HSE06": 0.41, "DD-r²SCAN": 0.44, "HISS": 0.51, "r²SCAN": 0.33}, "phonon_energy_meV": {"HSE06": 70, "DD-r²SCAN": 71, "HISS": 72, "r²SCAN": 69}, "Huang_Rhys_factor": {"HSE06": 5.4, "DD-r²SCAN": 5.7, "HISS": 6.6, "r²SCAN": 4.2}}], "electron_capture": {"reaction": "As_Si–Mg_Si(0) + e⁻ → As_Si–Mg_Si(-1)", "centre": "neutral", "energy_released_eV": {"HSE06": 2.36, "DD-r²SCAN": 2.56, "HISS": 2.63, "r²SCAN": 2.11}, "Marcus's_barrier_eV": {"HSE06": "over 2.5", "DD-r²SCAN": "over 2.5", "HISS": 2.36, "r²SCAN": "over 2.5"}, "emitted_light_eV": {"HSE06": 1.95, "DD-r²SCAN": 2.12, "HISS": 2.12, "r²SCAN": 1.78}, "its_width_at_0_K_eV": {"HSE06": 0.44, "DD-r²SCAN": 0.45, "HISS": 0.48, "r²SCAN": 0.41}, "absorbed_light_that_frees_the_carrier_eV": {"HSE06": 2.7, "DD-r²SCAN": 2.93, "HISS": 3.09, "r²SCAN": 2.32}, "doubts_on_the_cross_section": "In HSE06 the capture releases over three times its relaxation energy, where one vibration gives far too little, and other routes usually take over.", "direct_multiphonon_cross_section_at_300_K_cm²": {"HSE06": "under 1e-24", "DD-r²SCAN": "under 1e-24", "HISS": "under 1e-24", "r²SCAN": "under 1e-24"}, "in_HSE06": {"coupling_eV_per_u½Å": 0.019, "coupling_taken_at": "As_Si–Mg_Si(-1)", "Sommerfeld_factor_at_300_K": 1.0}}, "hole_capture": {"reaction": "As_Si–Mg_Si(-1) + h⁺ → As_Si–Mg_Si(0)", "centre": "attractive", "energy_released_eV": {"HSE06": 0.78, "DD-r²SCAN": 0.94, "HISS": 1.05, "r²SCAN": 0.5}, "barrier_rests_on_an_extended_curve_in": "HSE06, DD-r²SCAN, HISS and r²SCAN", "Marcus's_barrier_eV": {"HSE06": 0.11, "DD-r²SCAN": 0.18, "HISS": 0.17, "r²SCAN": 0.05}, "emitted_light_eV": {"HSE06": 0.44, "DD-r²SCAN": 0.57, "HISS": 0.59, "r²SCAN": 0.28}, "its_width_at_0_K_eV": {"HSE06": 0.33, "DD-r²SCAN": 0.35, "HISS": 0.42}, "absorbed_light_that_frees_the_carrier_eV": {"HSE06": 1.19, "DD-r²SCAN": 1.38, "HISS": 1.57, "r²SCAN": 0.83}, "doubts_on_the_cross_section": "A value over 2.6e-14 cm² passes what s-wave scattering allows at 300 K, so it only shows that the capture is very fast.", "direct_multiphonon_cross_section_at_300_K_cm²": {"HSE06": 3.2e-14, "DD-r²SCAN": 1e-14, "HISS": 2.1e-14, "r²SCAN": 7.6e-14}, "its_range_among_the_hybrids_in_decades": 0.5, "in_HSE06": {"coupling_eV_per_u½Å": 0.12, "coupling_taken_at": "As_Si–Mg_Si(0)", "Sommerfeld_factor_at_300_K": 13.0, "coefficient_at_300_K_cm³_per_s": 2.9e-07, "cross_section_cm²": {"150 K": 5.6e-14, "450 K": 2.7e-14}, "its_activation_energy_near_300_K_eV": -0.02}}, "agreement_between_methods": {"the_level_lies": {"in the gap's lower half": "HSE06, DD-r²SCAN, HISS and r²SCAN"}, "the_lower_barrier_on_the_curves_is": {"the hole's": "HSE06, DD-r²SCAN, HISS and r²SCAN"}, "the_electron's_capture_is": {"inverted": "HSE06, DD-r²SCAN, HISS and r²SCAN"}, "the_hole's_capture_is": {"inverted": "HSE06, DD-r²SCAN, HISS and r²SCAN"}, "range_of_λ_among_the_hybrids_as_percent_of_its_mean": 26}, "atoms_in_HSE06": {"orbital_that_takes_the_carrier": "By Löwdin's projections at x = 0.5 and one k-point, which can make like atoms differ, it has 52% on C7 (mostly p), 6% on C11 (mostly p), 5% on C10 (mostly p) and 5% on C5 (mostly p), and 6% on the half of the atoms that is furthest from the defect.", "bonds_and_near_distances_that_change_most_Å_from_0_to_-1": ["C7–Mg1 2.174 → 2.069", "Si2–C7 1.868 → 1.816", "C7–Si3 1.855 → 1.807", "C7–Si1 1.855 → 1.810", "C9–Si3 1.879 → 1.905", "C8–Si1 1.880 → 1.905"], "columns": "atom | place at x = 0, in Å from the defect's middle | move to x = 1, in Å | moments at x = 0 and 1, in μB | Bader charges likewise", "nearest_atoms": ["Mg1 | 0.75 1.35 0.00 | 0.03 0.02 -0.01 | 0.06 0.00 | 1.63 1.64", "As1 | -0.75 -1.35 0.00 | 0.00 0.00 0.00 | 0.00 0.00 | 1.51 1.51", "C1 | 0.80 -0.61 -0.69 | -0.01 0.00 0.00 | 0.01 0.00 | -2.35 -2.35", "C2 | -0.79 -3.17 -0.62 | 0.00 0.00 0.00 | 0.00 0.00 | -2.40 -2.41", "C3 | -2.33 -0.43 -0.63 | 0.00 0.00 0.00 | 0.00 0.00 | -2.37 -2.38", "C4 | -0.77 -1.33 1.93 | 0.00 0.00 0.00 | 0.00 0.00 | -2.38 -2.39", "C5 | -0.92 2.32 -0.69 | -0.01 -0.01 0.00 | 0.03 0.00 | -2.87 -2.90", "C6 | 0.79 1.34 2.07 | -0.02 -0.01 0.01 | 0.03 0.00 | -2.87 -2.89", "C7 | 2.54 2.36 -0.70 | -0.05 -0.04 0.02 | 0.46 0.00 | -2.43 -2.89", "Si1 | 2.31 4.04 0.03 | 0.03 -0.05 -0.04 | 0.04 0.00 | 2.87 2.88", "Si2 | 2.33 2.23 -2.56 | 0.01 0.00 0.06 | 0.04 0.00 | 2.86 2.87", "Si3 | 3.89 1.31 0.03 | -0.03 0.05 -0.04 | 0.04 0.00 | 2.87 2.88", "C8 | 2.31 4.00 1.91 | 0.00 0.00 -0.01 | 0.00 0.00 | -2.86 -2.86", "C9 | 3.85 1.33 1.91 | 0.00 0.00 -0.01 | 0.00 0.00 | -2.86 -2.86", "C10 | 3.86 4.91 -0.61 | 0.01 0.02 0.01 | 0.05 0.00 | -2.82 -2.86", "C11 | 5.41 2.22 -0.61 | 0.02 0.00 0.01 | 0.05 0.00 | -2.82 -2.87"]}, "curves_in_HSE06": {"columns": "x | Q in u½Å | the cell's energy in eV above its own minimum, of As_Si–Mg_Si(0) | of As_Si–Mg_Si(-1). Brackets mark a point that the curve leaves out, as one charge's electrons are changing their state there or before it, and a dash one that wasn't obtained.", "points": ["-3.11 | -2.36 | 2.587 | 4.801", "-2.26 | -1.72 | 1.393 | 3.153", "-1.48 | -1.12 | 0.599 | 1.882", "-0.72 | -0.55 | 0.143 | 0.939", "0.00 | 0.00 | 0.000 | 0.326", "0.25 | 0.19 | 0.017 | 0.185", "0.50 | 0.38 | 0.067 | 0.083", "0.75 | 0.57 | 0.147 | 0.021", "1.00 | 0.76 | 0.251 | 0.000", "1.65 | 1.25 | (0.448) | 0.145", "2.31 | 1.75 | – | 0.609", "2.97 | 2.25 | – | 1.410", "3.65 | 2.77 | – | 2.611"]}, "host_crystal": {"primitive_cell_Å": ["3.0779 0.0000 0.0000", "-1.5390 2.6655 0.0000", "0.0000 0.0000 10.0772"], "supercell_matrix": [[0, 4, 0], [2, -1, -1], [-5, -2, 0]], "nearest_image_Å": 12.3, "means_over_directions_in_r²SCAN": {"optical_permittivity": 6.64, "static_permittivity": 10.0, "mean_longitudinal_optical_phonon_meV": 121}, "masses_of_one_band_and_valley_in_HSE06": {"electron": {"density_of_states": 0.35, "harmonic_mean": 0.34}, "hole": {"density_of_states": 1.6, "harmonic_mean": 0.68}}}, "run_times": ["HSE06 relaxation and search for lower electronic states in our DFT code, 3 runs (160 atoms): 23 to 28 s each on one H100.", "HSE06 in our DFT code: both charges' relaxations, the points of both curves, and the searches for lower electronic states (160 atoms): 167 s on one H100.", "HSE06 relaxation of the perfect supercell, and band edges in the primitive cell, in our DFT code (160 atoms): 12 s on one H200.", "HSE06 electron–phonon couplings with the band edges in our DFT code (160 atoms): 115 s on one H100.", "DD-r²SCAN in our DFT code: both charges' relaxations, the points of both curves, and the searches for lower electronic states (160 atoms): 201 s on one H100.", "DD-r²SCAN relaxation of the perfect supercell, and band edges in the primitive cell, in our DFT code (160 atoms): 15 s on one H100.", "HISS in our DFT code: both charges' relaxations, the points of both curves, and the searches for lower electronic states (160 atoms): 221 s on one H100.", "HISS relaxation of the perfect supercell, and band edges in the primitive cell, in our DFT code (160 atoms): 33 s on one H200.", "r²SCAN in our DFT code: both charges' relaxations, the points of both curves, and the searches for lower electronic states (160 atoms): 1,122 s on 32 vCPUs (AMD EPYC 9755).", "r²SCAN relaxation of the perfect supercell, and band edges in the primitive cell, in our DFT code (160 atoms): 17 s on 32 vCPUs (AMD EPYC)."]}